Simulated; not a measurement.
{"material": "Ni(001) on Ru-ended RuSi(111) (caesium chloride structure)", "family": "metal films on ceramics with which they would react", "design": {"metal": "Ni(001)", "substrate": "RuSi(111):Ru"}, "interface": "Ni(001) on Ru-ended RuSi(111) (caesium chloride structure)", "metal_structure": "fcc", "model": "A clean film on a clean face, at 0 K. It is strained to a common cell with at least six of its atoms to a layer, and never to a smaller one or a multiple of that, even where the two lattices match, so it usually meets the face at many different sites. The work of adhesion is the work to part them, or twice the metal's surface energy if that is less. The contact angle follows from it by the Young–Dupré equation.", "method": "r²SCAN+rVV10 with PAW at 450 eV, in the DFT code. The learned potential PET-MAD searched for the face's reconstruction and the film's placing, and DFT relaxed the lowest that it found, with the ceramic's lower half held and the film's outer layers rigid. There is no dipole correction. Each material's crystal and surface energy, and an insulator's band edges, were calculated once beforehand, and aren't among this design's timed runs.", "check_against_measurements": {"summary": "This method failed its check. On 45 pairs that would react, changes in the work of adhesion were 1.3 J/m² from those of liquid drops, mostly read at second hand, where 0.45 was allowed and predicting none gives 0.94. Under half of the large changes had the right sign. The drops' works were divided by 0.78, for temperature. A real drop lies on the products of its reaction, while this film lies on the unreacted crystal. The angle was not scored, and the height and any barrier are unchecked.", "properties": {}}, "warnings": ["This face's ending names its highest atoms, or an ionic crystal's highest cation, which needn't make up its whole outer plane.", "The pair was screened for reactions by a potential with no spin, which can miss this metal's."], "work_of_adhesion_J_per_m2": 3.85, "work_to_part_J_per_m2": 3.85, "work_to_part_before_sides_relax_J_per_m2": 4.39, "work_to_part_by_PET_MAD_J_per_m2": 3.59, "given_back_as_sides_relax_J_per_m2": {"film": 0.24, "ceramic": 0.31}, "contact_angle_degrees": 71, "metal_surface_energy_J_per_m2": 2.91, "ceramic_surface_energy_mean_of_both_faces_J_per_m2": 2.55, "first_layer_above_highest_ceramic_atom_angstrom": 1.85, "first_layer_to_nearest_ceramic_atom": {"Ni–Ru": {"least_angstrom": 2.25, "mean_angstrom": 2.48, "film_atoms": 12, "film_atoms_near_the_least": 12, "near_means_within_angstrom": 0.35}, "Ni–Si": {"least_angstrom": 2.41, "mean_angstrom": 2.65, "film_atoms": 12, "film_atoms_near_the_least": 9, "near_means_within_angstrom": 0.35}}, "in_the_top_angstrom_of_a_cell_of_the_bare_face": "1 Ru and 1 Si", "area_angstrom2": 73.2, "film_principal_strains": [0.0275, -0.0113], "angle_as_laid_between_film_shortest_in_plane_bond_and_face_shortest_repeat_degrees": 13.9, "k_mesh": [4, 3, 1], "crystals": ["RuSi is indexed in Pm-3m, with a = 2.908 Å, as DFT relaxed it. It started from the Materials Project's entry mp-381, which PET-MAD relaxed first."], "structure_relaxed_by_PET_MAD": {"cell_angstrom": [[0.0, 7.123, 0.0], [-10.282, 3.562, 0.0], [0.0, 0.0, 25.366]], "elements": ["Ru", "Ru", "Ru", "Ru", "Ru", "Si", "Si", "Si", "Si", "Si", "Ru", "Ru", "Ru", "Ru", "Ru", "Si", "Si", "Si", "Si", "Si", "Ru", "Ru", "Ru", "Ru", "Ru", "Si", "Si", "Si", "Si", "Si", "Ru", "Ru", "Ru", "Ru", "Ru", "Si", "Si", "Si", "Si", "Si", "Ru", "Ru", "Ru", "Ru", "Ru", "Si", "Si", "Si", "Si", "Si", "Ni", "Ni", "Ni", "Ni", "Ni", "Ni", "Ni", "Ni", "Ni", "Ni", "Ni", "Ni", "Ni", "Ni", "Ni", "Ni", "Ni", "Ni", "Ni", "Ni", "Ni", "Ni", "Ni", "Ni", "Ni", "Ni", "Ni", "Ni", "Ni", "Ni", "Ni", "Ni", "Ni", "Ni", "Ni", "Ni", "Ni", "Ni", "Ni", "Ni", "Ni", "Ni", "Ni", "Ni", "Ni", "Ni", "Ni", "Ni"], "positions_angstrom": [[-2.334, 1.284, 12.817], [-4.017, 4.592, 12.82], [-6.173, 8.336, 12.828], [-8.312, 4.583, 12.822], [0.28, 4.846, 12.815], [-6.165, 3.571, 12.199], [-8.108, 6.944, 12.617], [-0.252, 0.118, 12.512], [-1.802, 3.678, 12.516], [-4.232, 6.953, 12.603], [-4.17, 2.381, 11.132], [-6.169, 5.908, 11.265], [-8.171, 9.503, 11.127], [-0.036, 2.371, 11.281], [-2.019, 5.932, 11.278], [-2.051, 1.19, 10.46], [-4.103, 4.747, 10.435], [-6.172, 8.296, 10.454], [-8.236, 4.746, 10.437], [-0.004, 4.753, 10.459], [-6.169, 3.598, 9.529], [-8.231, 7.092, 9.573], [-0.014, 0.012, 9.569], [-2.043, 3.573, 9.57], [-4.108, 7.094, 9.575], [-4.113, 2.374, 8.771], [-6.169, 5.936, 8.771], [-8.225, 9.498, 8.771], [0.0, 2.374, 8.771], [-2.056, 5.936, 8.771], [-2.056, 1.187, 7.965], [-4.113, 4.749, 7.965], [-6.169, 8.311, 7.965], [-8.225, 4.749, 7.965], [0.0, 4.749, 7.965], [-6.169, 3.562, 7.002], [-8.225, 7.123, 7.002], [-10.282, 10.685, 7.002], [-2.056, 3.562, 7.002], [-4.112, 7.123, 7.002], [-4.112, 2.374, 6.351], [-6.169, 5.936, 6.351], [-8.225, 9.498, 6.351], [-10.281, 5.936, 6.351], [-2.056, 5.936, 6.351], [-2.056, 1.187, 5.5], [-4.112, 4.749, 5.5], [-6.169, 8.31, 5.5], [-8.225, 4.749, 5.5], [-10.282, 8.31, 5.5], [-6.18, 10.277, 14.542], [-4.381, 8.431, 14.581], [-2.774, 6.565, 14.564], [-11.229, 11.974, 14.752], [-9.614, 10.237, 14.626], [-7.966, 8.431, 14.584], [-6.177, 6.606, 14.66], [-4.517, 12.019, 15.0], [-2.736, 10.236, 14.625], [-11.406, 8.414, 14.747], [-9.58, 13.689, 14.565], [-7.839, 12.022, 15.005], [-6.177, 11.99, 16.527], [-4.469, 10.15, 16.403], [-2.735, 8.434, 16.377], [-11.307, 13.77, 16.405], [-9.621, 11.993, 16.468], [-7.887, 10.15, 16.405], [-6.176, 8.448, 16.329], [-4.453, 6.728, 16.425], [-2.735, 4.87, 16.466], [-11.331, 10.207, 16.405], [-9.621, 8.435, 16.376], [-7.903, 6.73, 16.426], [-6.178, 10.216, 18.133], [-4.464, 8.436, 18.133], [-2.75, 6.655, 18.133], [-11.319, 11.997, 18.133], [-9.605, 10.216, 18.133], [-7.891, 8.436, 18.133], [-6.178, 6.655, 18.133], [-4.464, 11.997, 18.133], [-2.75, 10.216, 18.133], [-11.319, 8.436, 18.133], [-9.605, 13.778, 18.133], [-7.891, 11.997, 18.133], [-6.178, 11.997, 19.866], [-4.464, 10.217, 19.866], [-2.75, 8.436, 19.866], [-11.319, 13.778, 19.866], [-9.605, 11.997, 19.866], [-7.891, 10.217, 19.866], [-6.178, 8.436, 19.866], [-4.464, 6.655, 19.866], [-2.75, 4.874, 19.866], [-11.319, 10.217, 19.866], [-9.605, 8.436, 19.866], [-7.891, 6.655, 19.866]]}, "structure_relaxed_by_DFT": {"cell_angstrom": [[0.0, 7.123, 0.0], [-10.282, 3.562, 0.0], [0.0, 0.0, 25.366]], "elements": ["Ru", "Ru", "Ru", "Ru", "Ru", "Si", "Si", "Si", "Si", "Si", "Ru", "Ru", "Ru", "Ru", "Ru", "Si", "Si", "Si", "Si", "Si", "Ru", "Ru", "Ru", "Ru", "Ru", "Si", "Si", "Si", "Si", "Si", "Ru", "Ru", "Ru", "Ru", "Ru", "Si", "Si", "Si", "Si", "Si", "Ru", "Ru", "Ru", "Ru", "Ru", "Si", "Si", "Si", "Si", "Si", "Ni", "Ni", "Ni", "Ni", "Ni", "Ni", "Ni", "Ni", "Ni", "Ni", "Ni", "Ni", "Ni", "Ni", "Ni", "Ni", "Ni", "Ni", "Ni", "Ni", "Ni", "Ni", "Ni", "Ni", "Ni", "Ni", "Ni", "Ni", "Ni", "Ni", "Ni", "Ni", "Ni", "Ni", "Ni", "Ni", "Ni", "Ni", "Ni", "Ni", "Ni", "Ni", "Ni", "Ni", "Ni", "Ni", "Ni", "Ni"], "positions_angstrom": [[-2.327, 1.287, 12.806], [-4.006, 4.605, 12.783], [-6.172, 8.38, 12.827], [-8.326, 4.598, 12.786], [0.274, 4.848, 12.806], [-6.166, 3.589, 12.119], [-8.097, 6.967, 12.59], [-0.251, 0.125, 12.451], [-1.802, 3.687, 12.456], [-4.241, 6.976, 12.573], [-4.163, 2.371, 11.105], [-6.17, 5.937, 11.262], [-8.177, 9.498, 11.103], [-0.032, 2.378, 11.244], [-2.021, 5.94, 11.242], [-2.051, 1.193, 10.437], [-4.11, 4.743, 10.402], [-6.171, 8.31, 10.436], [-8.23, 4.744, 10.403], [-0.004, 4.754, 10.437], [-6.169, 3.617, 9.536], [-8.232, 7.09, 9.552], [-0.016, 0.015, 9.557], [-2.04, 3.576, 9.558], [-4.107, 7.089, 9.556], [-4.113, 2.374, 8.771], [-6.169, 5.936, 8.771], [-8.225, 9.498, 8.771], [0.0, 2.374, 8.771], [-2.056, 5.936, 8.771], [-2.056, 1.187, 7.965], [-4.113, 4.749, 7.965], [-6.169, 8.311, 7.965], [-8.225, 4.749, 7.965], [0.0, 4.749, 7.965], [-6.169, 3.562, 7.002], [-8.225, 7.123, 7.002], [-10.282, 10.685, 7.002], [-2.056, 3.562, 7.002], [-4.112, 7.123, 7.002], [-4.112, 2.374, 6.351], [-6.169, 5.936, 6.351], [-8.225, 9.498, 6.351], [-10.281, 5.936, 6.351], [-2.056, 5.936, 6.351], [-2.056, 1.187, 5.5], [-4.112, 4.749, 5.5], [-6.169, 8.31, 5.5], [-8.225, 4.749, 5.5], [-10.282, 8.31, 5.5], [-6.178, 10.291, 14.536], [-4.388, 8.418, 14.59], [-2.778, 6.557, 14.572], [-11.256, 11.958, 14.763], [-9.612, 10.244, 14.61], [-7.961, 8.418, 14.593], [-6.177, 6.572, 14.624], [-4.498, 11.987, 14.968], [-2.74, 10.242, 14.609], [-11.38, 8.398, 14.757], [-9.576, 13.679, 14.574], [-7.857, 11.989, 14.974], [-6.175, 11.982, 16.497], [-4.468, 10.147, 16.392], [-2.749, 8.418, 16.373], [-11.307, 13.755, 16.392], [-9.619, 11.977, 16.461], [-7.883, 10.147, 16.393], [-6.175, 8.43, 16.308], [-4.459, 6.698, 16.4], [-2.733, 4.854, 16.459], [-11.327, 10.192, 16.393], [-9.605, 8.419, 16.371], [-7.893, 6.7, 16.402], [-6.176, 10.204, 18.136], [-4.462, 8.423, 18.136], [-2.749, 6.642, 18.136], [-11.317, 11.985, 18.136], [-9.603, 10.204, 18.136], [-7.89, 8.423, 18.136], [-6.176, 6.642, 18.136], [-4.462, 11.985, 18.136], [-2.749, 10.204, 18.136], [-11.317, 8.423, 18.136], [-9.603, 13.766, 18.136], [-7.89, 11.985, 18.136], [-6.176, 11.985, 19.869], [-4.462, 10.204, 19.869], [-2.749, 8.423, 19.869], [-11.317, 13.766, 19.869], [-9.603, 11.985, 19.869], [-7.89, 10.204, 19.869], [-6.176, 8.423, 19.869], [-4.462, 6.642, 19.869], [-2.749, 4.862, 19.869], [-11.317, 10.204, 19.869], [-9.603, 8.423, 19.869], [-7.89, 6.642, 19.869]]}, "notes_on_the_results": {"warnings": ["By PET-MAD's energies of known phases, these two would react, by 0.16 eV an atom. This is their contact before any new phase has grown."]}, "run_times": ["search of a film's placings with PET-MAD (98 atoms): 105 s on 16 vCPUs (AMD EPYC).", "r²SCAN+rVV10 relaxation of a slab, 6 runs (48 to 98 atoms): 54 to 823 s each on 16 vCPUs (AMD EPYC, Intel Xeon)."]}